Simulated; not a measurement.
{"formula": "La2NiPd3Sb4", "space_group": "P-4m2", "property": "orbital make-up of the electronic states", "method": {"name": "r²SCAN, with Löwdin's projections of the states", "program": "our DFT code", "known_error": "In our tests on 61 crystals, our DFT code and VASP agreed within 0.05 eV on a centre and 1 point on a share nine times in ten, but another choice of orbitals often changes a share by 10 to 60% of itself, and typically moves a centre by 0.1 eV, or by 0.3 for an early metal's d and 0.7 for a metal's p."}, "notes": ["Our DFT code projects the states on free atoms' orbitals, made orthogonal by Löwdin's method, and our own script averages over energy, so counts and shares are approximate.", "A shell's centre is the mean energy of the middle 80% of its filled states, over all its element's atoms, and its marks are the means around their 10% and 90% points. Its count includes its share of the bonds, so a formally empty shell has one too.", "Energies are from the Fermi level, and states are counted down to −12 eV, or −17 for La 5d, Sb 5s and Sb 5p. A shell may have gaps between its marks, so its centre is a mean and needn't be a level. Weight in a distant band can pull a mark far out, and the centre too.", "Densities of states are of both spins, and are converged to about 5%, except beside narrow peaks and in dips. Those at the Fermi level are averaged over about 0.1 eV, so beside a steep edge they take in its tail.", "The rest of the states lies in shells that aren't named, such as most elements' outer s, or in no orbital, as between the atoms. Most metals' empty p shells aren't projected on, so their neighbours' counts and shares take in part of that weight.", "The d shell of La is wide enough to take in part of the neighbours' states, so its weight in the filled states and at the Fermi level can be too high.", "The f shell of La is empty in the free atom, so its count is mixed in from other states, and its weight in the filled states and at the Fermi level depends much on the projection.", "These states are calculated without spin–orbit coupling, which would split Sb 5p."], "structure": {"cell": {"a": 4.625, "c": 10.489}, "sites": [["La", "2g", 0, 0.5, 0.2364], ["Ni", "1a", 0, 0, 0], ["Pd", "1b", 0.5, 0.5, 0], ["Pd", "2g", 0, 0.5, 0.6298], ["Sb", "1c", 0.5, 0.5, 0.5], ["Sb", "1d", 0, 0, 0.5], ["Sb", "2g", 0, 0.5, 0.8789]], "relaxed_in": "r²SCAN", "starting_structure": "a calculated one from the Alexandria database"}, "values": {"filled_shells": {"La 5d": {"electrons_per_atom": 2.1, "centre_eV": -2.47, "lower_mark_eV": null, "upper_mark_eV": -0.4}, "La 4f": {"electrons_per_atom": 0.2, "centre_eV": -1.7, "lower_mark_eV": -4.8, "upper_mark_eV": -0.2}, "Ni 3d": {"electrons_per_atom": 9.0, "centre_eV": -1.5, "lower_mark_eV": -2.7, "upper_mark_eV": -0.6}, "Pd 4d": {"electrons_per_atom": 9.3, "centre_eV": -3.67, "lower_mark_eV": -5.2, "upper_mark_eV": -1.9}, "Sb 5s": {"electrons_per_atom": 1.6, "centre_eV": -9.91, "lower_mark_eV": -11.4, "upper_mark_eV": -4.1}, "Sb 5p": {"electrons_per_atom": 3.5, "centre_eV": -3.62, "lower_mark_eV": -5.8, "upper_mark_eV": -0.9}}, "states_at_the_fermi_level_per_eV_per_atom": 0.4, "mean_states_per_eV_per_atom_in_ranges_from_the_fermi_level": {"−1.5 to 0 eV": 0.76, "−0.3 to 0 eV": 0.46, "0 to 0.3 eV": 0.38, "0 to 1.5 eV": 0.4}, "shares_at_the_fermi_level_percent": {"Sb 5p": 31, "La 5d": 24, "Ni 3d": 16, "Pd 4d": 16, "La 4f": 5, "Sb 5s": 3, "the rest": 6}, "states_at_the_fermi_level_per_eV_per_atom_of_its_element": {"La 5d": 0.47, "La 4f": 0.094, "Ni 3d": 0.65, "Pd 4d": 0.21, "Sb 5s": 0.029, "Sb 5p": 0.3}}, "ground_state": {"method": "r²SCAN", "program": "our DFT code", "energy_above_hull_meV_per_atom": 42, "magnetic_order": "none"}, "notes_on_the_results": {"notes": ["Part of La 5d lies far down, among the s bands, which pull its lower mark down to −7.6 eV, so that isn't given as a value.", "Within 1.5 eV of the Fermi level the density of states, per eV and atom and averaged over about 0.1 eV, is highest (1.51) at the lower end of that range. Within 1.5 eV of the Fermi level it is lowest (0.30) at +0.95 eV."]}, "run_times": {"this_property": ["Our DFT code, r²SCAN single point with density of states (10 atoms, 256 k-points, 1,372-point k-mesh for the density of states): 45 s on 16 vCPUs (AMD EPYC)."]}}